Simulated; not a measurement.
{"formula": "Ti9Se2", "space_group": "Pbam", "property": "dilute substitutional solute", "of": {"solute": "Fe"}, "method": {"name": "r²SCAN supercell, relaxed in a fixed cell and corrected for its strain", "program": "dft", "known_error": "In pure non-magnetic metals, plain r²SCAN missed 22 measured heats of solution by 0.13 eV on average and up to 0.5, 32 changes of volume by 0.6 Å³ and up to 3.8, with transition metals' the worst, and 18 bindings with a vacancy by 0.07 eV and up to 0.2, and all three heats at saturation were 0.3 to 0.7 eV too high; no compound was checked; no magnet was checked in this functional."}, "notes": ["An element's sites are numbered in the order in which the structure lists them.", "The remaining notes are on the crystal's structure and ground state.", "r²SCAN can give a metal moments that are too large, or that the real one lacks, and can choose the wrong order."], "structure": {"cell": {"a": 6.856, "b": 15.548, "c": 3.439}, "sites": [["Ti", "2a", 0, 0, 0], ["Ti", "4g", 0.1092, 0.4203, 0], ["Ti", "4g", 0.2195, 0.2095, 0], ["Ti", "4h", 0.0992, 0.8599, 0.5], ["Ti", "4h", 0.2165, 0.5555, 0.5], ["Se", "4h", 0.0159, 0.3019, 0.5]], "relaxed_in": "r²SCAN", "starting_structure": "a calculated one from the Materials Project"}, "values": {"heat_of_solution_from_its_element_eV": null, "heat_of_solution_at_saturation_eV": null, "change_of_volume_Å3_per_solute_atom": null}, "ground_state": {"method": "r²SCAN", "program": "dft", "energy_above_hull_meV_per_atom": 8, "magnetic_order": "antiferromagnetic"}, "notes_on_the_results": {"notes": ["One atom of Fe took the place of one of Ti or Se in an antiferromagnetic supercell of 132 atoms that repeats every 12.4 Å, and the atoms were relaxed in the fixed cell. Each of 11 unlike sites was calculated.", "With the Fe on Ti5 or Ti5, a check fails. It changes the moments of atoms over 5.0 Å away by up to 1.5 μB, so the supercell has left the crystal's magnetic state. So the numbers below are only as calculated, and none counts as a value.", "Its heat of solution on Ti1 is 0.13 eV, counted from ferromagnetic bcc Fe (space group Im-3m). That is for the growth of the host that favours the solute most, with a chemical potential, counted from the element at 0 K, of 0.00 eV for Ti, in equilibrium with elemental Ti. The heat would be 0.21 eV on Ti5, 0.22 eV on Ti5, 0.49 eV on Ti2, 0.51 eV on Ti2, 0.73 eV on Ti4, 0.73 eV on Se, 0.74 eV on Ti4, 0.75 eV on Se, 1.73 eV on Ti3 and 1.78 eV on Ti3, in the growth that favours each. At saturation the heat on Ti1 is 0.59 eV, with chemical potentials, counted from the elements at 0 K, of −0.46 eV for Fe and 0.00 eV for Ti, in equilibrium with elemental Ti and solid TiFe from the Materials Project. The higher the heat at saturation, the less dissolves. r²SCAN puts the magnetic metal Fe too low in energy beside many of its compounds, so a heat that is counted from it may be some tenths of an eV too high, above all where the solute loses its moment.", "With the Fe on Ti1, relaxing moves the nearest atoms: 10 Ti by between 0.16 Å inwards and 0.08 Å outwards. The Fe stays on the site, and as nearest neighbours has 10 Ti at 2.58 to 3.04 Å. By the cell's stress and the host's bulk modulus, each atom of Fe would shrink the crystal by 9.7 Å³, or 58% of a mean atom's volume. For the fixed cell's strain, 0.01 eV has been taken off its energy there. The Fe has a moment of 1.53 μB. A real solute's may fluctuate or be screened, which this calculation can't show, and its size and heat depend on it. The cell has a net moment of 4.26 μB, against the solute's.", "On Ti2 the Fe would change the volume by −6.3 Å³, has a moment of 2.46 μB, and has 2 Se at 2.55 Å and 8 Ti at 2.68 to 3.03 Å. On Ti2 it would change the volume by −6.5 Å³, has a moment of 2.46 μB, and has 2 Se at 2.55 Å and 8 Ti at 2.69 to 3.03 Å. On Se it would change the volume by −0.8 Å³, has a moment of 2.17 μB, and has 9 Ti at 2.46 to 2.74 Å.", "No site between the atoms was calculated. Each cell was relaxed again after the Fe had been pushed 0.3 Å off its place, so that no symmetry could hold it. That gained no more than 0.02 eV. A lower form may still have been missed. Zero-point motion and the entropy of vibrations are left out."]}, "run_times": {"this_property": ["Choice of a supercell, 2 runs: 1 to 2 s each on 16 vCPUs (AMD EPYC).", "r²SCAN single point, 26 runs (spin-polarised): from 3.4 min (132 atoms, 8 k-points) to 25 min (132 atoms, 72 k-points) on 16 vCPUs, summing to 4.5 h.", "r²SCAN single point, 10 runs (132 atoms, 72 k-points, spin-polarised): 11 to 71 min each on 32 vCPUs, summing to 6.1 h.", "r²SCAN relaxation in a fixed cell, 35 runs (132 atoms, 8 k-points, spin-polarised): from 6.2 min (5 steps) to 34 min (8 steps) on 16 vCPUs, summing to 7.9 h.", "Together these used 395 vCPU-hours.", "Its runs, timed or not, include those on the perfect crystal, but not any shared ones behind its elements' energies and its competing phases."]}}